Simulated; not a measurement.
{"formula": "Cr3NiB2", "space_group": "Fmm2", "property": "plasma frequency and Fermi velocity", "method": {"name": "r²SCAN", "program": "The DFT code and BoltzTraP2 26.3.1", "known_error": "In our tests on 28 metals, its plasma frequencies missed the measured ones by 13% in the median and were mostly too high, most of all in the magnets Fe and FeSn, at 1.7 and 2.6 times the measured."}, "notes": ["BoltzTraP2 interpolated the bands from 740 irreducible k-points. The sums over the Fermi surface are at 300 K, without spin–orbit coupling. The plasma frequency is Drude's, unscreened. All electrons are taken to have one mean free path λ, which isn't calculated. Correlations that make electrons heavier are left out.", "These are the figures of the magnetic order that is given, and can change much with that order.", "The remaining notes are on the crystal's structure and ground state.", "r²SCAN puts the magnetic metals Cr, Fe and Co too low in energy beside many of their compounds, so one that has been made can seem unstable, most of all where that element is among its competing phases.", "r²SCAN can give a metal moments that are too large, or that the real one lacks, and can choose the wrong order."], "values": {"plasma_frequency_eV": 1.56, "rms_fermi_velocity_1e5_m_per_s": 1.55, "resistivity_times_mean_free_path_1e-16_ohm_m2": 33.3, "lowest_plasma_frequency_eV": 1.19, "highest_plasma_frequency_eV": 1.73, "resistivity_times_mean_free_path_along_best_axis_1e-16_ohm_m2": 27.5, "resistivity_times_mean_free_path_along_worst_axis_1e-16_ohm_m2": 49.2}, "structure": {"cell": {"a": 4.214, "b": 7.199, "c": 7.317}, "sites": [["Cr", "4a", 0, 0, 0], ["Cr", "8c", 0, 0.1604, 0.3356], ["Ni", "4a", 0, 0, 0.6662], ["B", "8b", 0.25, 0.25, 0.0852]], "relaxed_in": "r²SCAN", "starting_structure": "a calculated one from the Open Quantum Materials Database"}, "ground_state": {"method": "r²SCAN", "program": "dft", "energy_above_hull_meV_per_atom": 109, "magnetic_order": "antiferromagnetic"}, "notes_on_the_results": {"notes": ["The plasma frequency is 1.73 eV along a, 1.70 along b and 1.19 along c, with a root mean square of 1.56. On their own k-mesh, these sums have 0.36 states per eV and atom at the Fermi level.", "The resistivity times λ is 27.5 × 10⁻¹⁶ Ω m² along a, 29.9 along b and 49.2 along c, with a harmonic mean of 33.3."]}, "run_times": {"this_property": ["r²SCAN single point with band energies, 6 runs (12 atoms, 768 k-points, spin-polarised): from 30 s (bands at 333 k-points) to 98 s (bands at 320 k-points) on 16 vCPUs, summing to 5.6 min.", "BoltzTraP2, band interpolation and Boltzmann transport, 3 runs (12 atoms): from 8 s (12 bands, 144 irreducible k-points) to 9 s (14 bands, 333 irreducible k-points) on 4 vCPUs (AMD EPYC), summing to 25 s.", "Together these used 92 vCPU-minutes."]}}